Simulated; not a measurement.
{"step": "CH3OH* → CH3* + OH*", "face": "Al₃Ta(110)", "about": "Part of a network of reactions for the thermal atomic layer deposition of Al3Ta on itself. The slab was cut from the crystal at rev-vdW-DF2's lattice (a = 3.846, c = 8.550 Å), and is 8.1 Å thick, with its lowest 57% of atoms held and Al outermost. In rev-vdW-DF2 it had the lowest surface energy of 23 endings of 9 low-index faces that aren't polar, each in its smallest cell, at chemical potentials midway between those of the film's equilibria with its two neighbouring solids. In rev-vdW-DF2's tests of this slab with Cl, CO and an adatom, a finer k-mesh than the energies' moved an energy of adsorption by up to 0.01 eV (0.7%), a wider cell (where the site was the same) by 0.01 eV (0.6%), and more held layers by 0.04 eV (2.3%), where the percentages are of those energies' mean size.", "method": "Plane-wave PAW DFT in our DFT code. rev-vdW-DF2 made the structures and vibrations, from starts that learned potentials proposed, and r²SCAN+rVV10, optB88-vdW and RPBE are single points on those structures. optB88-vdW is close kin to rev-vdW-DF2, so their agreement shows little, and RPBE has no dispersion, so it binds large fragments too weakly. A star marks what is adsorbed. Each fragment is alone in its cell on a clean face, where a film that grows is crowded and rough. Energies are electronic, with no zero-point energy unless they say so. The slab is Al66Ta18, with its lowest 48 atoms held, in a cell of 1.40 nm² by 25 Å, with a dipole correction. Its k-mesh is 2×2 shifted for structures and 3×3 for energies, which are extrapolated from a Gaussian smearing of 0.2 eV. Each energy had a search for lower electronic states. rev-vdW-DF2's also tested for a magnet, and the other methods have spin only where it found one. Wavenumbers are with the slab held still, so by the reduced mass the stretch of a bond to one of its atoms is too low, by up to about half where that atom is much the lighter. Reactants and products are each at their lowest found, and apart, from runs that aren't among those timed here. Free molecules and solids were relaxed in rev-vdW-DF2 too, in cells and meshes of their own, and each method has one cutoff for them and the slab. Atoms count as bonded within 1.22 times the sum of their covalent radii plus 0.1 Å, and hollows of different stacking aren't told apart.", "search": "The learned potential PET-MAD began 18 scans and 40 guesses with the bonds half made, and refined the lowest, which it also tried at 24 other places. Another learned potential climbed from 32 copies of the lowest tops. DFT tried 4 of the lowest paths, and a lower one may exist. Moves between sites and conformers are taken to be faster than the step. One calculator jumped between all these structures, which is the likely cause of any warning on its trajectory's energy.", "known_errors": ["Against 15 barriers of small molecules on Ru, Rh, Ir and NiAl, derived from measurements (three are those of functionals that match molecular beams, one of them RPBE), the mean absolute error was 0.41 eV (46% of the mean size) in rev-vdW-DF2, 0.50 (55%) in r²SCAN+rVV10, 0.35 (39%) in optB88-vdW and 0.16 (18%) in RPBE. On average rev-vdW-DF2 put the 7 from the gas 0.56 eV (77%) too low, the 5 splittings on the surface 0.29 eV (31%) too low and the 3 recombinations 0.28 eV (22%) too high. In rev-vdW-DF2, 29 differences between them of over 0.2 eV (0.87 on average) were 58% off, and 86% had the right sign. So rev-vdW-DF2 missed our pass mark (0.2 eV and 25%, with differences under 50% off and 85% right in sign). RPBE met it. Trends between faces are barely tested. No measured case had a halogen, a precursor or a large ligand, or was on Mo or a silicide.", "A random 162 steps were searched again on PET-MAD alone, about three times as hard and from another seed. In rev-vdW-DF2 its top was over 0.1 eV lower (about 14% of a typical barrier) in 24, and that much higher in 11. Only 10 of the lower ones were converged saddles that lead to the products, and those were at most 0.5 eV lower.", "As a test of the program alone, VASP made r²SCAN+rVV10 single points on the same structures for 1099 steps of smaller fragments without spin. Its barriers differed from our DFT code's by a mean 0.004 eV (0.6% of their mean size), and by at most 0.03."], "outcome": "The top is a saddle that was converged on DFT's forces, with a negative curvature along its mode. DFT relaxations from its two sides gave the structures before and after it. Those could stop at 0.05 eV/Å, so either may be a shelf and no true minimum.", "top_above_the_reactants_eV": {"rev-vdW-DF2": 0.93, "r²SCAN+rVV10": 0.88, "optB88-vdW": 0.84, "RPBE": 0.95, "range": "0.11 eV, 12% of their mean size (0.09 eV without RPBE)"}, "top_above_the_free_molecule_eV": {"rev-vdW-DF2": 0.19, "r²SCAN+rVV10": 0.05, "optB88-vdW": 0.08, "RPBE": 0.66, "range": "0.61 eV, 249% of their mean size (0.14 eV without RPBE)", "signs": "agree"}, "reaction_energy_eV": {"rev-vdW-DF2": -1.57, "r²SCAN+rVV10": -1.58, "optB88-vdW": -1.67, "RPBE": -1.55, "range": "0.12 eV, 8% of their mean size (0.10 eV without RPBE)", "signs": "agree"}, "rates": {"about": "By transition-state theory, at kT/h over the highest in free energy of the top and the two sides, with no tunnelling, diffusion or count of equivalent paths. Where two fragments meet, a constant is per site, and is to be multiplied by both coverages. The adsorbate's atoms vibrate harmonically on a rigid slab, with imaginary modes and those under 50 cm⁻¹ raised to that, which understates the entropy of what is loosely bound.", "°C": [200, 300, 400], "forward": {"rev-vdW-DF2_zero_point_change_to_the_top_eV": -0.17, "rev-vdW-DF2_prefactor_over_the_top_at_300_°C_per_s": "3.5e+13", "log10_rate_constant_per_s": {"rev-vdW-DF2": [5.4, 6.9, 8.0], "r²SCAN+rVV10": [5.8, 7.3, 8.3], "optB88-vdW": [6.3, 7.6, 8.6], "RPBE": [5.1, 6.7, 7.8], "range": [1.2, 0.9, 0.8], "range_without_RPBE": [0.9, 0.7, 0.6]}}, "backward": {"rev-vdW-DF2_zero_point_change_to_the_top_eV": -0.05, "rev-vdW-DF2_prefactor_over_the_top_at_300_°C_per_s": "3.1e+13", "log10_rate_constant_per_s": {"rev-vdW-DF2": [-12.6, -8.0, -4.7], "r²SCAN+rVV10": [-12.3, -7.7, -4.5], "optB88-vdW": [-12.8, -8.2, -4.9], "RPBE": [-12.7, -8.1, -4.8], "range": [0.5, 0.5, 0.4], "range_without_RPBE": [0.5, 0.5, 0.4]}}, "from_the_gas": {"about": "Of an ideal gas that is trapped at every collision, and then either leaves or takes this step, on 15 sites a nm².", "collisions_per_site_and_s_at_10_Pa": [14000.0, 13000.0, 12000.0], "log10_chance_per_collision": {"rev-vdW-DF2": [-3.5, -3.2, -2.9], "r²SCAN+rVV10": [-2.1, -2.0, -1.9], "optB88-vdW": [-2.4, -2.3, -2.1], "RPBE": [-8.6, -7.3, -6.4], "range": [6.5, 5.3, 4.5], "range_without_RPBE": [1.4, 1.2, 1.0]}}}, "in_rev-vdW-DF2": {"apart": {"CH3OH*": "O to 1 Al", "CH3*": "C to 1 Al", "OH*": "O to 2 Al"}, "along_the_path": {"before": {"eV_against_the_top_on_the_structures_mesh": -0.99, "parting_C1–O5_Å": 1.46, "bonded": "O to 1 Al"}, "top": {"eV_against_the_top_on_the_structures_mesh": 0.0, "parting_C1–O5_Å": 2.19, "bonded": "O to 2 Al"}, "after": {"eV_against_the_top_on_the_structures_mesh": -2.39, "parting_C1–O5_Å": 4.25, "bonded": "C to 1 Al; O to 2 Al"}}, "at_the_top": {"bonds_to_the_slab_Å": {"O5–Al(s)": [1.98, 1.98]}, "own_bonds_Å": {"C1–H2": 1.09, "C1–H3": 1.09, "C1–H4": 1.09, "O5–H6": 0.99}, "bader_charge_e": -0.81, "bader_charges_e": {"C1": -0.04, "H2": 0.03, "H3": 0.03, "H4": 0.04, "O5": -1.42, "H6": 0.54}, "work_function_eV": {"clean": 4.01, "with_it": 3.85}, "moment_of_the_cell_μB": 0.53, "largest_move_of_a_slab_atom_Å": 0.07, "wavenumbers_cm-1": "139i 22i 49 59 136 269 316 514 573 603 788 816 1359 1364 3020 3195 3196 3440", "structure_Å": "C1 0.00 0.00 3.05; H2 -0.04 0.64 3.93; H3 -0.91 -0.48 2.70; H4 0.96 -0.43 2.76; O5 0.01 1.49 1.44; H6 0.00 2.37 1.87; Al(s) 1.40 1.46 0.03; Al(s) -1.39 1.45 0.03"}}, "notes": ["The top's structure and vibrations were found without spin. Its single point has spin, which lowers it by 0.07 eV in rev-vdW-DF2.", "No barrier was sought between the gas and its adsorbed state."], "doubts": ["Some of these results are doubtful; see the notes after them."], "notes_on_the_results": {"doubts": ["The top has a force of 0.55 eV/Å in the run that gave its energy.", "The top had the program's warning on its electronic state: unconfirmed state."]}, "run_times": ["a search for a fragment's poses with the learned potential PET-MAD (90 atoms): 195 s on 16 vCPUs (AMD EPYC).", "a search for a step's saddles with the learned potential PET-MAD (90 atoms): 1,248 s on 16 vCPUs (Intel Xeon).", "rev-vdW-DF2 search for a saddle and its ends in our DFT code, with the learned potential PET-MAD choosing the steps, 3 runs (90 atoms): 528 to 10,378 s each on 16 vCPUs (AMD EPYC, Intel Xeon).", "rev-vdW-DF2 relaxation of a slab in our DFT code (84 atoms): 35 s on 16 vCPUs (AMD EPYC).", "rev-vdW-DF2 single point on a slab in our DFT code, with a search for lower electronic states, 3 runs (84 to 90 atoms): 18 to 1,556 s each on 16 vCPUs (AMD EPYC, Intel Xeon).", "r²SCAN+rVV10 single point on a slab in our DFT code, with a search for lower electronic states, 2 runs (84 to 90 atoms): 126 to 431 s each on 16 vCPUs (AMD EPYC).", "optB88-vdW single point on a slab in our DFT code, with a search for lower electronic states, 2 runs (84 to 90 atoms): 29 to 403 s each on 16 vCPUs (AMD EPYC, Intel Xeon).", "RPBE single point on a slab in our DFT code, with a search for lower electronic states, 2 runs (84 to 90 atoms): 28 to 202 s each on 16 vCPUs (AMD EPYC).", "searches for saddles and their ends with a learned potential, and not DFT (90 atoms): 36 s on one shared H100.", "rev-vdW-DF2 force constants of an adsorbate by finite differences in our DFT code (90 atoms): 1,160 s on 16 vCPUs (Intel Xeon)."]}